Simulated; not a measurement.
{"formula": "Ti2RuCu", "space_group": "P4/mmm", "property": "optical response and colour of a metal", "method": {"name": "r²SCAN", "program": "dft", "known_error": "In our tests on 21 metals, its reflectance near 633 nm missed the measured one by 4 percentage points in the median, but by 19 to 28 in copper, TiN and AuAl₂, and in an earlier test by 38 in VN."}, "notes": ["The spectrum is that of independent particles, without local fields or spin–orbit coupling. The free electrons' damping isn't calculated, but taken as 0.1 eV. The transitions between bands are smeared by 0.1 eV, and their lifetimes, which would smooth peaks and dips, are left out.", "A reflectance is a flat surface's at normal incidence, and the colour is that of its mirror reflection in daylight. They and ε are means over polarisations. The film is free-standing and has that mean ε, and the sunlight is AM1.5G. The sphere is far smaller than the wavelength, and a value for a range is a mean over photon energy. The dip is the lowest clear local minimum from 390 to 750 nm, and its place is only rough.", "r²SCAN puts the filled d bands of Cu too high, so any transitions from them begin too low, in a true metal by some tenths of an eV.", "The lowest plasmon is taken as the first energy at which ε₁ rises through zero with an ε₂ under 2, or under 5 if that zero is sharp. The strongest peak of energy loss can lie far higher. Over 8 eV ε₁ often grazes zero, so the plasmon can be many eV wide, and another zero could have counted. Its energy hasn't been tested against measurement."], "values": {"unscreened_plasma_energy_of_free_electrons_eV": 4.27, "least_unscreened_plasma_energy_over_polarisations_eV": 4.09, "polarisation_of_plasmon_and_onset": "along c", "lowest_plasmon_eV": 14.19, "interband_onset_eV": null, "reflectance_percent": {"450 nm": 46, "550 nm": 48, "633 nm": 52, "650 nm": 53}, "permittivity_at_633_nm": {"ε1": 3.5, "ε2": 21}, "dip_in_reflectance": {"wavelength_nm": 480, "reflectance_percent": 45}, "interband_ε2": {"0.5 eV": 38, "0.75 eV": 33, "1 eV": 27, "1.25 eV": 27, "1.5 eV": 24, "2 eV": 20, "3 eV": 21, "5 eV": 14}, "colour_CIELAB": {"L*": 75, "a*": 2, "b*": 2, "C*": 3}, "sunlight_absorbed_by_an_opaque_piece_percent": 45, "daylight_through_a_10_nm_film_percent": 24, "width_of_hyperbolic_range_eV": 0.0, "absorption_of_a_small_sphere_in_water_um2_per_um3": {"400 to 700 nm": 11, "700 to 1350 nm": 5.1}, "mean_interband_ε2_from_800_to_2500_nm": 29}, "structure": {"cell": {"a": 3.076, "c": 6.056}, "sites": [["Ti", "2g", 0, 0, 0.2492], ["Ru", "1c", 0.5, 0.5, 0], ["Cu", "1d", 0.5, 0.5, 0.5]], "relaxed_in": "r²SCAN", "starting_structure": "a calculated one from the Alexandria database"}, "ground_state": {"method": "r²SCAN", "program": "dft", "energy_above_hull_meV_per_atom": 64, "magnetic_order": "none"}, "notes_on_the_results": {"notes": ["The free electrons' plasma energy is 4.27 eV (4.1 across c and 4.6 along c). The plasmon is given for light polarised along c, where the crystal conducts best. That polarisation's ε₁ first rises through zero at 1.39 eV, but with an ε₂ of 24 that is too damped to count as a plasmon. The lowest zero that is sharp, or has little loss, is the plasmon at 14.19 eV.", "Up to 8 eV, the mean ε₂ of the transitions between bands has a local peak of 23 at 3.4 eV. For light polarised along c, the ε₂ of the transitions between bands is already over 1 at 0.3 eV, the lowest energy that is looked at, so no onset is given. A clear window, in which it stays under 1 just above the plasmon, is looked for only where the plasmon lies under 5 eV.", "At 633 nm, depending on the polarisation, it reflects 53% across c and 50% along c, a contrast of 3 points.", "The absorption of a small sphere of it in water has no strong, clear peak between 0.5 and 5 eV, but rises to 35 μm² per μm³ by 5 eV. The sphere's plasmon needs ε₁ near −3.5 and a small ε₂.", "From 0.92 eV to 1.38 eV, ε₁ is negative for one polarisation and positive for another, and that is the widest of several such stretches. But to count as hyperbolic it has to be larger in size than ε₂ in both, and no such range is 0.05 eV wide. Within that stretch it comes nearest at 1.03 eV, where ε is 5.2 + 28i across c and −5.7 + 31i along c."]}, "run_times": {"this_property": ["r²SCAN single point with independent-particle optics (4 atoms, 980 k-points, 245-point k-mesh for the optics, 64 bands, k·p interpolation between the k-points): 38 s on 4 vCPUs (AMD EPYC)."]}}